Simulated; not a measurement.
{"pair": "Ag–W", "atomic_numbers": [47, 74], "series": ["Short-range repulsion between Ag and another atom", "Short-range repulsion between W and another atom"], "about": "The energy of two neutral atoms as they're pushed together, over that of the separate atoms in the same method. It sets how an ion scatters and slows in plasma etching, sputtering and implantation. Each value is that of the lowest electronic state found with the nuclei at rest. A real collision can be too fast to stay in that state, and can eject electrons, and in a solid the neighbours change the last few eV.", "method": "All-electron calculations in PySCF, spin-unrestricted, with scalar relativity (spin-free X2C), Gaussian nuclei, density fitting and no spin–orbit coupling. The basis is Dyall's uncontracted all-electron triple-zeta one, to which we added even-tempered diffuse functions, and d and f functions in its gaps. It has no counterpoise correction. Of the functionals, r²SCAN is the main one, and only ωB97M-V has a term for dispersion.", "search": "At each distance r²SCAN searched the spins and the numbers of filled σ, π, δ and φ orbitals, in the like double-zeta basis, with real orbitals and the symmetry C2v. It moved one electron at a time, tried the neighbouring distances' configurations and orbitals, and tried opposite spins on the two atoms. The other methods ranked up to twelve of its configurations within 2 eV of its lowest, in that basis. Its own lowest few and each of theirs were then run in the triple-zeta basis, where each method gives its lowest. They all start from r²SCAN's orbitals, so they can miss a state that it puts higher or lacks, as where Hartree–Fock would part the two spins further, or slide into another of the same symmetry. No solution's stability was tested, so one may be a saddle point, and too high. For each free atom, up to eight within 2 eV were run in every method. A d-block atom was also run from every high-spin filling of its s and d orbitals, and of their hybrids. Under about 100 eV, Hartree–Fock then made a like search of its own for the pair, and gives the lower of its two results. MP2 and CCSD(T) weren't run on that search's states.", "formulas": "ZBL, Kr–C and Molière aren't calculations of this pair. They're the general screened Coulomb formulas that simulators of sputtering and implantation use, with the last two on Firsov's screening length, as in SDTrimSP's manual (Mutzke et al., report IPP 2019-02).", "numerical_checks": "A sample of 89 pairs was searched again, about twice as widely. Atoms with open d shells are the hardest to search, and there is one such atom in 39 of those pairs, and two in 14. Of the sample's 1845 distances, the second search was over 0.05 eV lower at 5 (at worst by 0.08 eV, for Mg–La at 2.2 Å, or 4% of its energy of 2.11 eV), and the first at 4 (at worst by 0.12 eV, for Br–Zr at 2 Å, or 7.1% of its energy of -1.67 eV). At 24 test geometries of 12 pairs, a much finer grid, exact integrals on the same density, and dropping fewer nearly dependent functions each moved r²SCAN's repulsion by at most 0.004 eV, and at most 0.7%.", "lab_check": "This sort of pair hasn't been checked against measurements, which we have only for pairs of noble gases. Pairs of noble gases missed our check against 26 curves of 14 pairs, which were fitted to the scattering of fast beams between 1954 and 1974, and mostly come from one review (Leonas, Sov. Phys. Usp. 15, 266 (1973)). At the middles of those curves, from 0.4 to 78 eV, r²SCAN's closest approach is off by a mean 5.4% (the mark was 5%, the signed mean is +3.7% and the worst 13%), CCSD(T)'s by 5.4% and the ZBL formula's by 9.7%. In its changes between pairs, of a mean 0.61 Å, r²SCAN is off by 21% (the mark was a third), with the right sign in 219 of the 222 over 0.1 Å.", "doubts": ["All the methods lack spin–orbit coupling, which is strong in W. In rough tests of six pairs with W, Pt, Pb or Bi (smeared r²SCAN without spin, in the double-zeta basis), it raised the repulsion by 8 to 48% at 2 to 5 eV, and moved it by up to 5% near 35 eV, and by at most 0.6% over 200 eV. So the last few eV are probably too low, and the free atom's spin needn't be the real one's."], "free_atoms_in_r²SCAN": {"Ag": {"spin": 1, "highest_filled_level_eV": -4.94}, "W": {"spin": 6, "highest_filled_level_eV": -4.3}}, "energies_eV": [{"distance_Å": 0.4, "r²SCAN": 7801.2, "LDA": 7781.0, "PBE0": 7796.2, "ωB97M-V": 7800.4, "Hartree–Fock": 7808.4, "ZBL": 8542.4, "Kr–C": 7515.4, "Molière": 9060.9}, {"distance_Å": 0.45, "r²SCAN": 5386.7, "LDA": 5371.1, "PBE0": 5382.9, "ωB97M-V": 5386.1, "Hartree–Fock": 5390.6, "ZBL": 6025.6, "Kr–C": 5238.5, "Molière": 6563.9}, {"distance_Å": 0.5, "r²SCAN": 3807.8, "LDA": 3795.3, "PBE0": 3805.4, "ωB97M-V": 3807.9, "Hartree–Fock": 3811.9, "ZBL": 4348.0, "Kr–C": 3734.1, "Molière": 4827.2}, {"distance_Å": 0.6, "r²SCAN": 2054.9, "LDA": 2046.1, "PBE0": 2053.7, "ωB97M-V": 2055.7, "Hartree–Fock": 2058.8, "ZBL": 2386.4, "Kr–C": 2000.7, "Molière": 2696.0}, {"distance_Å": 0.7, "r²SCAN": 1175.2, "LDA": 1168.1, "PBE0": 1174.6, "ωB97M-V": 1176.0, "Hartree–Fock": 1180.0, "ZBL": 1380.9, "Kr–C": 1130.4, "Molière": 1551.8}, {"distance_Å": 0.8, "r²SCAN": 685.0, "LDA": 679.6, "PBE0": 684.9, "ωB97M-V": 685.9, "Hartree–Fock": 689.7, "ZBL": 831.2, "Kr–C": 663.3, "Molière": 912.3}, {"distance_Å": 0.9, "r²SCAN": 407.8, "LDA": 403.6, "PBE0": 407.9, "ωB97M-V": 408.5, "Hartree–Fock": 411.8, "ZBL": 516.4, "Kr–C": 399.9, "Molière": 545.0}, {"distance_Å": 1.0, "r²SCAN": 249.2, "LDA": 245.8, "PBE0": 249.4, "ωB97M-V": 249.8, "Hartree–Fock": 252.8, "ZBL": 329.4, "Kr–C": 245.9, "Molière": 329.7}, {"distance_Å": 1.1, "r²SCAN": 155.9, "LDA": 152.8, "PBE0": 156.0, "ωB97M-V": 156.3, "Hartree–Fock": 159.4, "ZBL": 215.1, "Kr–C": 153.5, "Molière": 201.4}, {"distance_Å": 1.2, "r²SCAN": 98.99, "LDA": 96.07, "PBE0": 99.19, "ωB97M-V": 99.29, "Hartree–Fock": 102.9, "ZBL": 143.5, "Kr–C": 96.86, "Molière": 124.1}, {"distance_Å": 1.3, "r²SCAN": 63.47, "LDA": 60.71, "PBE0": 63.71, "ωB97M-V": 63.72, "Hartree–Fock": 67.64, "ZBL": 97.52, "Kr–C": 61.68, "Molière": 76.99}, {"distance_Å": 1.4, "r²SCAN": 40.98, "LDA": 38.45, "PBE0": 41.32, "ωB97M-V": 41.3, "Hartree–Fock": 45.25, "ZBL": 67.44, "Kr–C": 39.55, "Molière": 48.05}, {"distance_Å": 1.5, "r²SCAN": 26.24, "LDA": 24.01, "PBE0": 26.67, "ωB97M-V": 26.7, "Hartree–Fock": 30.71, "ZBL": 47.37, "Kr–C": 25.51, "Molière": 30.14}, {"distance_Å": 1.6, "r²SCAN": 16.59, "LDA": 14.6, "PBE0": 17.08, "ωB97M-V": 17.14, "Hartree–Fock": 20.9, "ZBL": 33.74, "Kr–C": 16.54, "Molière": 18.99}, {"distance_Å": 1.8, "r²SCAN": 6.088, "LDA": 4.469, "PBE0": 6.574, "ωB97M-V": 6.626, "Hartree–Fock": 9.902, "ZBL": 17.74, "Kr–C": 7.034, "Molière": 7.625}, {"distance_Å": 2.0, "r²SCAN": 1.488, "LDA": 0.14, "PBE0": 1.872, "ωB97M-V": 1.862, "Hartree–Fock": 4.691, "ZBL": 9.696, "Kr–C": 3.03, "Molière": 3.1}, {"distance_Å": 2.2, "r²SCAN": -0.514, "LDA": -1.64, "PBE0": -0.247, "ωB97M-V": -0.332, "Hartree–Fock": 1.959, "ZBL": 5.455, "Kr–C": 1.319, "Molière": 1.273}, {"distance_Å": 2.4, "r²SCAN": -1.3, "LDA": -2.244, "PBE0": -1.12, "ωB97M-V": -1.257, "Hartree–Fock": 0.648, "ZBL": 3.136, "Kr–C": 0.579, "Molière": 0.527}], "closest_approach": {"about": "The turning point of a head-on collision with that energy in the centre-of-mass frame, by interpolating each method's energies.", "values": [{"energy_eV": 1, "distance_Å": {"r²SCAN": 2.036, "LDA": 1.943, "PBE0": 2.063, "ωB97M-V": 2.061, "Hartree–Fock": 2.327, "ZBL": 2.831, "Kr–C": 2.267, "Molière": 2.255}, "formulas'_errors_in_%_of_r²SCAN's_distance": {"ZBL": 39.1, "Kr–C": 11.4, "Molière": 10.8}, "of_the_methods_but_Hartree–Fock": {"spread_in_%_of_r²SCAN's_distance": 5.9, "against_ZBL": "all stop the atoms closer together"}}, {"energy_eV": 3, "distance_Å": {"r²SCAN": 1.914, "LDA": 1.851, "PBE0": 1.935, "ωB97M-V": 1.936, "Hartree–Fock": 2.107, "ZBL": 2.416, "Kr–C": 2.002, "Molière": 2.007}, "formulas'_errors_in_%_of_r²SCAN's_distance": {"ZBL": 26.2, "Kr–C": 4.6, "Molière": 4.9}, "of_the_methods_but_Hartree–Fock": {"spread_in_%_of_r²SCAN's_distance": 4.5, "against_ZBL": "all stop the atoms closer together"}}, {"energy_eV": 10, "distance_Å": {"r²SCAN": 1.705, "LDA": 1.67, "PBE0": 1.715, "ωB97M-V": 1.717, "Hartree–Fock": 1.797, "ZBL": 1.99, "Kr–C": 1.717, "Molière": 1.74}, "formulas'_errors_in_%_of_r²SCAN's_distance": {"ZBL": 16.7, "Kr–C": 0.7, "Molière": 2.1}, "of_the_methods_but_Hartree–Fock": {"spread_in_%_of_r²SCAN's_distance": 2.7, "against_ZBL": "all stop the atoms closer together"}}, {"energy_eV": 30, "distance_Å": {"r²SCAN": 1.47, "LDA": 1.453, "PBE0": 1.473, "ωB97M-V": 1.473, "Hartree–Fock": 1.506, "ZBL": 1.636, "Kr–C": 1.463, "Molière": 1.501}, "formulas'_errors_in_%_of_r²SCAN's_distance": {"ZBL": 11.2, "Kr–C": -0.5, "Molière": 2.1}, "of_the_methods_but_Hartree–Fock": {"spread_in_%_of_r²SCAN's_distance": 1.4, "against_ZBL": "all stop the atoms closer together"}}, {"energy_eV": 100, "distance_Å": {"r²SCAN": 1.198, "LDA": 1.191, "PBE0": 1.198, "ωB97M-V": 1.198, "Hartree–Fock": 1.207, "ZBL": 1.293, "Kr–C": 1.193, "Molière": 1.245}, "formulas'_errors_in_%_of_r²SCAN's_distance": {"ZBL": 8.0, "Kr–C": -0.4, "Molière": 3.9}, "of_the_methods_but_Hartree–Fock": {"spread_in_%_of_r²SCAN's_distance": 0.6, "against_ZBL": "all stop the atoms closer together"}}, {"energy_eV": 300, "distance_Å": {"r²SCAN": 0.962, "LDA": 0.959, "PBE0": 0.962, "ωB97M-V": 0.962, "Hartree–Fock": 0.964, "ZBL": 1.022, "Kr–C": 0.959, "Molière": 1.019}, "formulas'_errors_in_%_of_r²SCAN's_distance": {"ZBL": 6.2, "Kr–C": -0.3, "Molière": 6.0}, "of_the_methods_but_Hartree–Fock": {"spread_in_%_of_r²SCAN's_distance": 0.3, "against_ZBL": "all stop the atoms closer together"}}, {"energy_eV": 1000, "distance_Å": {"r²SCAN": 0.73, "LDA": 0.728, "PBE0": 0.729, "ωB97M-V": 0.73, "Hartree–Fock": 0.73, "ZBL": 0.763, "Kr–C": 0.722, "Molière": 0.782}, "formulas'_errors_in_%_of_r²SCAN's_distance": {"ZBL": 4.6, "Kr–C": -1.0, "Molière": 7.3}, "of_the_methods_but_Hartree–Fock": {"spread_in_%_of_r²SCAN's_distance": 0.2, "against_ZBL": "all stop the atoms closer together"}}, {"energy_eV": 3000, "distance_Å": {"r²SCAN": 0.537, "LDA": 0.536, "PBE0": 0.537, "ωB97M-V": 0.537, "Hartree–Fock": 0.537, "ZBL": 0.561, "Kr–C": 0.534, "Molière": 0.581}, "formulas'_errors_in_%_of_r²SCAN's_distance": {"ZBL": 4.4, "Kr–C": -0.6, "Molière": 8.2}, "of_the_methods_but_Hartree–Fock": {"spread_in_%_of_r²SCAN's_distance": 0.1, "against_ZBL": "all stop the atoms closer together"}}]}, "momentum_transfer_cross_section": {"about": "The classical scattering integral of 1 − cos θ over the impact area, at that energy in the centre-of-mass frame, by our own quadrature. A calculated curve counts only where it's positive, so the pair's attraction is left out. The nuclear stopping is the energy that the moving atom loses to one at rest, integrated over the impact area, and so is that area times half its loss in a head-on collision. It's for the elements' mean masses, and leaves out electronic stopping.", "values": [{"energy_eV": 100, "area_Å²": {"r²SCAN": 5.14, "LDA": 5.07, "PBE0": 5.14, "ωB97M-V": 5.14, "ZBL": 6.03, "Kr–C": 5.05, "Molière": 5.43}, "formulas'_errors_in_%_of_r²SCAN's_area": {"ZBL": 17.4, "Kr–C": -1.7, "Molière": 5.7}, "nuclear_stopping": {"Ag on W": {"energy_in_the_laboratory_eV": 159, "eV_Å²": {"r²SCAN": 380.0, "ZBL": 446.0}}, "W on Ag": {"energy_in_the_laboratory_eV": 270, "eV_Å²": {"r²SCAN": 648.0, "ZBL": 760.0}}}}, {"energy_eV": 300, "area_Å²": {"r²SCAN": 3.37, "LDA": 3.36, "PBE0": 3.37, "ωB97M-V": 3.37, "ZBL": 3.83, "Kr–C": 3.34, "Molière": 3.72}, "formulas'_errors_in_%_of_r²SCAN's_area": {"ZBL": 13.5, "Kr–C": -0.9, "Molière": 10.4}, "nuclear_stopping": {"Ag on W": {"energy_in_the_laboratory_eV": 476, "eV_Å²": {"r²SCAN": 748.0, "ZBL": 849.0}}, "W on Ag": {"energy_in_the_laboratory_eV": 811, "eV_Å²": {"r²SCAN": 1280.0, "ZBL": 1450.0}}}}, {"energy_eV": 1000, "area_Å²": {"r²SCAN": 1.99, "LDA": 1.99, "PBE0": 1.99, "ωB97M-V": 1.99, "ZBL": 2.2, "Kr–C": 1.96, "Molière": 2.28}, "formulas'_errors_in_%_of_r²SCAN's_area": {"ZBL": 10.2, "Kr–C": -1.4, "Molière": 14.3}, "nuclear_stopping": {"Ag on W": {"energy_in_the_laboratory_eV": 1587, "eV_Å²": {"r²SCAN": 1470.0, "ZBL": 1620.0}}, "W on Ag": {"energy_in_the_laboratory_eV": 2704, "eV_Å²": {"r²SCAN": 2510.0, "ZBL": 2770.0}}}}, {"energy_eV": 3000, "area_Å²": {"r²SCAN": 1.13, "LDA": 1.13, "PBE0": 1.13, "ωB97M-V": 1.13, "ZBL": 1.23, "Kr–C": 1.11, "Molière": 1.32}, "formulas'_errors_in_%_of_r²SCAN's_area": {"ZBL": 8.8, "Kr–C": -1.6, "Molière": 16.7}, "nuclear_stopping": {"Ag on W": {"energy_in_the_laboratory_eV": 4760, "eV_Å²": {"r²SCAN": 2510.0, "ZBL": 2730.0}}, "W on Ag": {"energy_in_the_laboratory_eV": 8113, "eV_Å²": {"r²SCAN": 4270.0, "ZBL": 4650.0}}}}]}, "electronic_states": {"about": "In r²SCAN. The screening is the energy as a share of the bare nuclei's repulsion. The spin is the excess of electrons with one spin over those with the other, or 2S. Where S² is well over S(S + 1), the determinant mixes several spin states, and its spin needn't be the true ground state's. Other methods' spins are given where their lowest configuration's differs. A dipole is positive if the second atom's end is. The next configuration's energy is over the lowest's, and is given only where one that was run lies within 1 eV. It has to differ in its numbers of σ, π, δ or φ electrons, or of doubly filled orbitals.", "values": [{"distance_Å": 0.4, "screening": 0.0623, "electrons": "43 σ, 50 π, 24 δ, 4 φ", "spin": 1, "S²": 1.78, "highest_filled_level_eV": -5.01, "dipole_D": -0.58, "spin_in_other_methods": {"LDA": 3, "PBE0": 3, "ωB97M-V": 3, "Hartree–Fock": 3}, "next_configuration_eV": 0.02, "starts_tried": 15}, {"distance_Å": 0.45, "screening": 0.0484, "electrons": "43 σ, 50 π, 24 δ, 4 φ", "spin": 3, "S²": 3.76, "highest_filled_level_eV": -4.12, "dipole_D": 0.84, "next_configuration_eV": 0.67, "starts_tried": 20}, {"distance_Å": 0.5, "screening": 0.038, "electrons": "43 σ, 50 π, 24 δ, 4 φ", "spin": 3, "S²": 3.76, "highest_filled_level_eV": -3.74, "dipole_D": 1.6, "next_configuration_eV": 0.61, "starts_tried": 23}, {"distance_Å": 0.6, "screening": 0.0246, "electrons": "44 σ, 50 π, 23 δ, 4 φ", "spin": 5, "S²": 8.76, "highest_filled_level_eV": -4.37, "dipole_D": -0.29, "next_configuration_eV": 0.59, "starts_tried": 24}, {"distance_Å": 0.7, "screening": 0.0164, "electrons": "44 σ, 50 π, 23 δ, 4 φ", "spin": 3, "S²": 4.08, "highest_filled_level_eV": -4.36, "dipole_D": 2.46, "spin_in_other_methods": {"Hartree–Fock": 5}, "next_configuration_eV": 0.09, "starts_tried": 26}, {"distance_Å": 0.8, "screening": 0.0109, "electrons": "44 σ, 50 π, 23 δ, 4 φ", "spin": 3, "S²": 3.78, "highest_filled_level_eV": -3.96, "dipole_D": 3.02, "spin_in_other_methods": {"Hartree–Fock": 5}, "next_configuration_eV": 0.19, "starts_tried": 29}, {"distance_Å": 0.9, "screening": 0.00733, "electrons": "44 σ, 50 π, 23 δ, 4 φ", "spin": 3, "S²": 3.78, "highest_filled_level_eV": -3.98, "dipole_D": 3.01, "spin_in_other_methods": {"Hartree–Fock": 5}, "next_configuration_eV": 0.13, "starts_tried": 22}, {"distance_Å": 1.0, "screening": 0.00498, "electrons": "44 σ, 50 π, 23 δ, 4 φ", "spin": 3, "S²": 3.78, "highest_filled_level_eV": -4.18, "dipole_D": 3.1, "spin_in_other_methods": {"Hartree–Fock": 5}, "next_configuration_eV": 0.13, "starts_tried": 22}, {"distance_Å": 1.1, "screening": 0.00342, "electrons": "44 σ, 50 π, 23 δ, 4 φ", "spin": 3, "S²": 3.77, "highest_filled_level_eV": -4.4, "dipole_D": 3.14, "spin_in_other_methods": {"Hartree–Fock": 5}, "next_configuration_eV": 0.11, "starts_tried": 22}, {"distance_Å": 1.2, "screening": 0.00237, "electrons": "45 σ, 49 π, 23 δ, 4 φ", "spin": 3, "S²": 3.76, "highest_filled_level_eV": -4.52, "dipole_D": 1.22, "spin_in_other_methods": {"Hartree–Fock": 5}, "next_configuration_eV": 0.11, "starts_tried": 19}, {"distance_Å": 1.3, "screening": 0.00165, "electrons": "45 σ, 49 π, 23 δ, 4 φ", "spin": 3, "S²": 3.76, "highest_filled_level_eV": -4.27, "dipole_D": 1.47, "spin_in_other_methods": {"Hartree–Fock": 5}, "next_configuration_eV": 0.19, "starts_tried": 21}, {"distance_Å": 1.4, "screening": 0.00115, "electrons": "45 σ, 50 π, 22 δ, 4 φ", "spin": 5, "S²": 8.77, "highest_filled_level_eV": -4.42, "dipole_D": 2.65, "spin_in_other_methods": {"LDA": 3}, "next_configuration_eV": 0.08, "starts_tried": 20}, {"distance_Å": 1.5, "screening": 0.000786, "electrons": "45 σ, 50 π, 22 δ, 4 φ", "spin": 5, "S²": 8.77, "highest_filled_level_eV": -4.26, "dipole_D": 2.28, "next_configuration_eV": 0.52, "starts_tried": 17}, {"distance_Å": 1.6, "screening": 0.00053, "electrons": "45 σ, 50 π, 22 δ, 4 φ", "spin": 5, "S²": 8.77, "highest_filled_level_eV": -4.27, "dipole_D": 1.85, "next_configuration_eV": 0.92, "starts_tried": 17}, {"distance_Å": 1.8, "screening": 0.000219, "electrons": "45 σ, 50 π, 22 δ, 4 φ", "spin": 5, "S²": 8.77, "highest_filled_level_eV": -4.4, "dipole_D": 1.31, "starts_tried": 18}, {"distance_Å": 2.0, "screening": 5.94e-05, "electrons": "45 σ, 50 π, 22 δ, 4 φ", "spin": 5, "S²": 8.77, "highest_filled_level_eV": -4.44, "dipole_D": 0.88, "starts_tried": 20}, {"distance_Å": 2.2, "screening": -2.26e-05, "electrons": "45 σ, 50 π, 22 δ, 4 φ", "spin": 5, "S²": 8.78, "highest_filled_level_eV": -4.45, "dipole_D": 0.56, "starts_tried": 16}, {"distance_Å": 2.4, "screening": -6.23e-05, "electrons": "45 σ, 50 π, 22 δ, 4 φ", "spin": 5, "S²": 8.81, "highest_filled_level_eV": -4.49, "dipole_D": 0.4, "starts_tried": 16}]}, "convergence_with_the_basis": [{"distance_Å": 0.5, "r²SCAN_eV": {"double_zeta": 3842.3, "triple_zeta": 3807.8, "quadruple_zeta": 3798.2}, "triple_over_quadruple_in_%": 0.3}, {"distance_Å": 1.0, "r²SCAN_eV": {"double_zeta": 255.0, "triple_zeta": 249.2, "quadruple_zeta": 247.3}, "triple_over_quadruple_in_%": 0.8}, {"distance_Å": 1.5, "r²SCAN_eV": {"double_zeta": 26.79, "triple_zeta": 26.24, "quadruple_zeta": 25.98}, "triple_over_quadruple_in_%": 1.0}, {"distance_Å": 2.0, "r²SCAN_eV": {"double_zeta": 1.544, "triple_zeta": 1.488, "quadruple_zeta": 1.471}, "triple_over_quadruple_in_%": 1.2}], "against_VASP": {"about": "How close VASP's PAW files can come. These are other runs than those above: r²SCAN without spin and with Fermi smearing of 0.3 eV, for the pair and its atoms, so that both codes treat spin and occupations alike. The values are free energies. VASP had its PBE-made files, a cubic box of 11 Å and the stated cutoff. Its error is against PySCF with all electrons, and includes those of its frozen cores, its overlapping spheres, its cutoff and its box, and that of PySCF's basis. The box's reached 3.5% in tests with Cs, at 3 eV. VASP's error is given as a percentage only where the all-electron repulsion is over 3 eV. A null is a run that didn't converge or finish, as VASP's may not where its spheres overlap far.", "values": [{"distance_Å": 1.1, "all_electrons_eV": 153.2, "VASP_eV": {"Ag and W at 400 eV": 59.01, "Ag_pv and W_sv at 400 eV": 171.1, "Ag_sv_GW and W_sv_GW at 900 eV": 168.7}, "error_in_%": {"Ag and W at 400 eV": -61.5, "Ag_pv and W_sv at 400 eV": 11.6, "Ag_sv_GW and W_sv_GW at 900 eV": 10.1}}, {"distance_Å": 1.2, "all_electrons_eV": 96.24, "VASP_eV": {"Ag and W at 400 eV": 39.95, "Ag_pv and W_sv at 400 eV": 105.4, "Ag_sv_GW and W_sv_GW at 900 eV": 104.3}, "error_in_%": {"Ag and W at 400 eV": -58.5, "Ag_pv and W_sv at 400 eV": 9.5, "Ag_sv_GW and W_sv_GW at 900 eV": 8.4}}, {"distance_Å": 1.3, "all_electrons_eV": 60.73, "VASP_eV": {"Ag and W at 400 eV": 28.32, "Ag_pv and W_sv at 400 eV": 65.32, "Ag_sv_GW and W_sv_GW at 900 eV": 64.47}, "error_in_%": {"Ag and W at 400 eV": -53.4, "Ag_pv and W_sv at 400 eV": 7.6, "Ag_sv_GW and W_sv_GW at 900 eV": 6.2}}, {"distance_Å": 1.4, "all_electrons_eV": 38.35, "VASP_eV": {"Ag and W at 400 eV": 20.7, "Ag_pv and W_sv at 400 eV": 40.94, "Ag_sv_GW and W_sv_GW at 900 eV": 39.95}, "error_in_%": {"Ag and W at 400 eV": -46.0, "Ag_pv and W_sv at 400 eV": 6.7, "Ag_sv_GW and W_sv_GW at 900 eV": 4.2}}, {"distance_Å": 1.5, "all_electrons_eV": 24.14, "VASP_eV": {"Ag and W at 400 eV": 14.91, "Ag_pv and W_sv at 400 eV": 25.87, "Ag_sv_GW and W_sv_GW at 900 eV": 24.83}, "error_in_%": {"Ag and W at 400 eV": -38.2, "Ag_pv and W_sv at 400 eV": 7.2, "Ag_sv_GW and W_sv_GW at 900 eV": 2.9}}, {"distance_Å": 1.6, "all_electrons_eV": 14.99, "VASP_eV": {"Ag and W at 400 eV": 10.21, "Ag_pv and W_sv at 400 eV": 16.25, "Ag_sv_GW and W_sv_GW at 900 eV": 15.32}, "error_in_%": {"Ag and W at 400 eV": -31.9, "Ag_pv and W_sv at 400 eV": 8.4, "Ag_sv_GW and W_sv_GW at 900 eV": 2.2}}, {"distance_Å": 1.8, "all_electrons_eV": 5.054, "VASP_eV": {"Ag and W at 400 eV": 3.745, "Ag_pv and W_sv at 400 eV": 5.615, "Ag_sv_GW and W_sv_GW at 900 eV": 5.127}, "error_in_%": {"Ag and W at 400 eV": -25.9, "Ag_pv and W_sv at 400 eV": 11.1, "Ag_sv_GW and W_sv_GW at 900 eV": 1.4}}, {"distance_Å": 2.0, "all_electrons_eV": 0.707, "VASP_eV": {"Ag and W at 400 eV": 0.346, "Ag_pv and W_sv at 400 eV": 0.868, "Ag_sv_GW and W_sv_GW at 900 eV": 0.712}}, {"distance_Å": 2.2, "all_electrons_eV": -1.117, "VASP_eV": {"Ag and W at 400 eV": -1.217, "Ag_pv and W_sv at 400 eV": -1.074, "Ag_sv_GW and W_sv_GW at 900 eV": -1.121}}, {"distance_Å": 2.4, "all_electrons_eV": -1.755, "VASP_eV": {"Ag and W at 400 eV": -1.788, "Ag_pv and W_sv at 400 eV": -1.735, "Ag_sv_GW and W_sv_GW at 900 eV": -1.753}}]}, "notes_on_the_results": {"doubts": ["It has no MP2 or CCSD(T), since these atoms' levels have no common gap under which to freeze their cores and leave few enough electrons."]}, "run_times": ["a free atom's levels in PySCF, in r²SCAN and then Hartree–Fock, to choose its frozen core, 2 runs (1 atoms): 4 to 18 s each on 16 vCPUs (AMD EPYC).", "all-electron runs of a free atom in PySCF: a search of its configurations in r²SCAN, and then LDA, PBE0, ωB97M-V, Hartree–Fock, 2 runs (1 atoms): 25 to 261 s each on 16 vCPUs (AMD EPYC).", "all-electron runs of the pair at each distance in PySCF: a search of its configurations in r²SCAN, and then LDA, PBE0, ωB97M-V, Hartree–Fock (2 atoms): 9,765 s on 32 vCPUs (AMD EPYC).", "a search of the pair's configurations, in all-electron Hartree–Fock in PySCF (2 atoms): 4,474 s on 32 vCPUs (Intel Xeon).", "all-electron runs of a free atom in PySCF, from each high-spin filling of its s and d orbitals: r²SCAN, LDA, PBE0, ωB97M-V, Hartree–Fock, 2 runs (1 atoms): 29 to 156 s each on 16 vCPUs (AMD EPYC, Intel Xeon).", "all-electron r²SCAN single points without spin in PySCF, of the pair and its atoms (2 atoms): 492 s on 16 vCPUs (AMD EPYC)."]}